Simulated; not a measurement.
{"material": "amorphous SiO₂/largely crystalline HfO₂ with an oxide layer of 75% Gd and 25% Zr", "family": "dipole layers between amorphous silica and largely crystalline hafnia", "design": {"dopant": "Zr", "codopant": "Gd", "share": 75}, "added_cations_1e14_per_cm2": {"Gd": 5.44, "Zr": 1.81}, "method": "Learned potentials made this structure. NEP89 quenched the two films, and PET-MAD relaxed them, and then, with every mass set to 25 u, melted the middle of the stack at 5000 K, held it at 3200 K for 4.5 ps, cooled it to 1400 K in 9 ps and then to 100 K, and relaxed it. r²SCAN in VASP at 420 eV (PAW, Γ point, dipole correction) then relaxed it for up to 12 steps, towards 0.12 eV/Å. Atoms tagged 0 stayed where the potentials put them, and those tagged 2 moved as one body. A threshold shift is the vacuum step of a blank, which is the same stack with a layer of HfO₂, less this stack's. The learned potential is poor for open 4f shells, so it melted Y in place of Gd, and only the DFT relaxation tells the two apart. There Gd is trivalent, with its 4f electrons held in the core, so their levels are left out of the gap. Our DFT code has no PAW file of Eu, Gd or Yb with 4f in the core, so VASP calculated these cells. The undoped ones are our DFT code's.", "check_against_measurements": "This method missed its check: for six elements, differences between mean shifts were 0.32 V off, where 0.25 was allowed and predicting no change gives 0.44. That supports a large change's direction, and not its size. The other quantities are unchecked. Measured with Gd alone, in other stacks: about −0.35 V from a cap of unknown dose, though +0.11 V without the gate's silicon overlayer (Caraveo-Frescas et al., Applied Physics Letters, 2012). No measured shift was compared for Zr.", "limits": "There is no silicon channel, gate metal or fixed charge, and the layer was put at the interface by hand. The potentials have no explicit long-range electrostatics. PET-MAD's energies favour large dipoles more than r²SCAN's do, so it probably exaggerates differences between layers. The slab's free faces can set its gap. The melt's height is fixed by an assumed volume for each oxide, which the added thickness mostly repeats.", "note": "This is one small glass. Its step scatters from glass to glass by 0.6 to 1.2 V, depending on the layer, so only the mean of many is a prediction. A state's shares are of its weight inside VASP's PAW spheres, and another division would give other shares.", "zero_of_the_shifts": "The blank only adds HfO₂ to HfO₂, which should shift nothing, yet its vacuum step lies 0.26 ± 0.05 V from that of the stack with no layer, for an unknown cause. So the zero of these shifts is unsure by about that much, and those from the blank were mostly more negative than the measured ones. This layer's mean shift is negative from the blank and positive from the stack with no layer, so the calculation doesn't show which way it moves a threshold.", "threshold_shift_of_all_cells_V": {"mean": -0.244, "standard_error": 0.07, "cells": 128, "mean_from_the_stack_with_no_layer": 0.021}, "r2SCAN": {"vacuum_step_hafnia_less_silica_eV": -1.23, "slab_gap_eV": 4.579, "highest_filled_state_shares": {"O": 0.95, "Si": 0.0, "Hf": 0.05, "Gd": 0.0, "Zr": 0.0}, "lowest_empty_state_shares": {"O": 0.16, "Si": 0.0, "Hf": 0.7, "Gd": 0.04, "Zr": 0.09}, "threshold_shift_V": -0.415, "largest_force_left_eV_per_angstrom": 0.446, "dopants": {"Gd": {"effective_coordination_number": 4.55, "oxygen_bond_angstrom": 2.237, "share_of_its_oxygens_on_Si": 0.48, "share_of_its_oxygens_on_Hf": 0.33}, "Zr": {"effective_coordination_number": 4.81, "oxygen_bond_angstrom": 2.06, "share_of_its_oxygens_on_Si": 0.11, "share_of_its_oxygens_on_Hf": 0.33}}, "Si_O_Si_bridges": 42, "oxygens_on_one_Si": 12, "O_O_bonds": 0}, "structure_from_the_learned_potentials": {"cell_angstrom": [10.5, 10.5, 29.0], "elements": "O O O O O O Si Si Si O O O Si O Si Si Si Si O O O O O Si O O O Si O O Si O O O Si O O O Si O O Si O O O O O Si Si O Si O O O O O Si O O Si O Si O Si Si Si O O Si O O O O Hf Hf O Hf Hf O O Hf O O O Hf O O O O O O O Hf O Hf O O O O O Hf Hf O O O Hf Hf Hf O Hf O Hf O O O Hf O Hf O O O O O Hf O O O O O Hf O O Hf O Hf O O O Hf O O Hf Hf O Gd O O O Zr O Gd Gd Zr O O O O O Gd O O Gd Gd O O", "tags": "110011000000110100011000011101011011011011000001000010111000010101010111122221121222212121222121212221222112111121121212212111122212111111112212111111111111111111111", "positions_angstrom": [[8.478, 6.554, 13.718], [3.41, 5.492, 10.506], [2.245, 6.961, 5.969], [9.739, 0.756, 5.183], [0.98, 1.266, 11.112], [7.243, 0.359, 12.946], [4.377, 3.445, 6.751], [8.325, 4.834, 6.531], [2.793, 5.748, 6.898], [3.972, 4.904, 6.118], [1.731, 2.239, 8.821], [9.006, 8.667, 5.51], [7.16, 4.136, 16.417], [2.406, 9.597, 11.701], [6.05, 4.673, 8.759], [6.571, 9.745, 12.031], [5.438, 9.182, 6.587], [8.047, 7.608, 6.308], [8.058, 1.578, 6.954], [3.419, 2.368, 10.985], [4.036, 7.976, 10.418], [2.16, 9.079, 7.72], [0.265, 2.458, 6.759], [9.608, 6.411, 8.542], [4.755, 3.789, 8.311], [6.804, 4.06, 10.052], [4.95, 9.614, 12.313], [0.933, 10.139, 11.294], [3.973, 8.956, 5.912], [6.487, 5.704, 12.266], [6.451, 1.424, 6.831], [8.254, 3.746, 12.239], [3.34, 4.219, 12.697], [10.213, 9.863, 7.39], [6.936, 6.981, 13.271], [1.333, 3.869, 10.928], [1.187, 9.284, 5.312], [5.629, 6.159, 9.265], [4.141, 2.772, 12.393], [9.506, 5.06, 7.644], [9.493, 6.061, 10.117], [2.372, 4.978, 11.562], [5.422, 9.258, 8.23], [1.712, 4.614, 7.369], [3.032, 2.526, 6.637], [6.487, 8.022, 6.181], [5.645, 2.652, 6.119], [4.125, 6.619, 9.59], [9.346, 2.083, 6.093], [3.34, 6.514, 8.21], [2.411, 8.58, 6.184], [6.914, 4.845, 7.378], [5.727, 4.868, 16.402], [8.411, 7.38, 7.916], [0.52, 9.49, 9.866], [7.157, 8.256, 12.268], [1.89, 2.392, 10.416], [0.404, 7.352, 8.313], [8.251, 6.157, 5.594], [1.647, 2.975, 7.392], [6.047, 0.08, 6.028], [3.876, 9.421, 11.124], [5.942, 1.275, 8.364], [6.796, 4.224, 11.672], [10.173, 9.781, 5.769], [5.609, 10.475, 9.27], [8.738, 3.546, 5.609], [4.164, 0.057, 10.0], [0.667, 8.96, 8.334], [5.716, 3.128, 12.23], [0.099, 9.847, 12.63], [3.891, 1.83, 13.627], [0.036, 4.583, 14.376], [1.888, 4.335, 22.285], [8.885, 4.329, 22.291], [0.136, 0.194, 21.993], [0.142, 6.918, 23.386], [7.08, 7.881, 19.721], [5.348, 9.323, 20.055], [7.139, 5.444, 22.006], [8.82, 0.063, 18.624], [7.139, 0.195, 22.0], [5.391, 5.775, 23.817], [0.121, 2.915, 21.802], [3.638, 1.666, 23.386], [8.895, 6.819, 20.01], [1.886, 0.526, 23.803], [3.87, 6.738, 17.787], [5.385, 2.963, 23.771], [1.89, 9.294, 20.132], [1.896, 8.218, 23.749], [3.655, 8.168, 21.798], [0.132, 1.667, 23.385], [7.106, 6.418, 18.287], [3.646, 6.92, 23.386], [10.392, 6.579, 17.985], [8.892, 8.216, 23.763], [1.51, 0.6, 16.36], [1.892, 5.779, 23.809], [1.88, 2.965, 23.752], [5.392, 9.58, 22.282], [0.116, 7.94, 19.662], [8.888, 0.52, 23.811], [3.641, 0.195, 21.991], [5.396, 8.217, 23.761], [7.087, 2.573, 19.714], [5.445, 0.061, 18.336], [5.391, 4.33, 22.294], [1.475, 5.949, 12.461], [3.599, 2.722, 19.622], [3.524, 4.182, 18.206], [5.292, 5.362, 18.376], [5.383, 0.52, 23.809], [7.204, 9.226, 18.227], [1.896, 6.804, 19.592], [7.135, 1.666, 23.393], [7.165, 1.205, 18.147], [8.887, 9.58, 22.284], [5.332, 1.542, 19.859], [8.894, 5.773, 23.815], [3.646, 2.916, 21.805], [0.093, 9.418, 18.263], [3.643, 5.442, 22.001], [1.869, 0.046, 18.391], [1.834, 1.532, 19.75], [5.412, 4.058, 20.054], [7.242, 3.823, 18.094], [8.879, 2.964, 23.769], [7.134, 2.913, 21.808], [1.89, 9.584, 22.278], [8.888, 9.304, 20.193], [0.138, 5.441, 22.0], [3.638, 7.955, 19.628], [3.679, 1.352, 17.963], [0.144, 2.761, 19.69], [8.942, 4.06, 20.097], [3.502, 9.297, 18.096], [1.722, 6.06, 16.161], [1.889, 5.453, 18.081], [5.288, 6.792, 19.934], [0.136, 8.166, 21.8], [7.144, 6.92, 23.393], [8.834, 5.384, 18.546], [7.145, 8.165, 21.803], [3.615, 1.068, 15.604], [10.317, 1.476, 18.002], [10.088, 1.354, 14.733], [10.298, 8.578, 15.32], [0.396, 2.412, 16.239], [8.494, 5.111, 16.451], [9.732, 5.475, 12.18], [4.399, 8.271, 15.809], [0.79, 9.946, 14.574], [6.7, 10.159, 10.428], [5.83, 7.317, 14.408], [2.805, 9.471, 14.869], [0.281, 3.983, 17.93], [7.393, 2.903, 15.443], [8.223, 2.025, 13.696], [8.872, 1.514, 20.044], [2.182, 3.011, 15.742], [9.954, 6.464, 15.57], [2.119, 4.777, 14.521], [1.805, 4.05, 20.125], [5.217, 10.206, 16.312]]}, "structure_after_r2SCAN": {"cell_angstrom": [10.5, 10.5, 29.0], "elements": "O O O O O O Si Si Si O O O Si O Si Si Si Si O O O O O Si O O O Si O O Si O O O Si O O O Si O O Si O O O O O Si Si O Si O O O O O Si O O Si O Si O Si Si Si O O Si O O O O Hf Hf O Hf Hf O O Hf O O O Hf O O O O O O O Hf O Hf O O O O O Hf Hf O O O Hf Hf Hf O Hf O Hf O O O Hf O Hf O O O O O Hf O O O O O Hf O O Hf O Hf O O O Hf O O Hf Hf O Gd O O O Zr O Gd Gd Zr O O O O O Gd O O Gd Gd O O", "tags": "110011000000110100011000011101011011011011000001000010111000010101010111122221121222212121222121212221222112111121121212212111122212111111112212111111111111111111111", "positions_angstrom": [[8.426, 6.239, 13.562], [3.126, 5.664, 10.549], [2.245, 6.961, 5.969], [9.739, 0.756, 5.183], [0.85, 1.251, 11.097], [7.245, 0.038, 12.999], [4.377, 3.445, 6.751], [8.325, 4.834, 6.531], [2.793, 5.748, 6.898], [3.972, 4.904, 6.118], [1.731, 2.239, 8.821], [9.006, 8.667, 5.51], [6.712, 3.959, 16.238], [2.396, 9.693, 11.658], [6.05, 4.673, 8.759], [6.563, 9.523, 11.991], [5.438, 9.182, 6.587], [8.047, 7.608, 6.308], [8.058, 1.578, 6.954], [3.305, 2.303, 11.013], [3.985, 8.03, 10.348], [2.16, 9.079, 7.72], [0.265, 2.458, 6.759], [9.608, 6.411, 8.542], [4.755, 3.789, 8.311], [6.827, 3.942, 9.969], [4.936, 9.494, 12.303], [0.88, 10.118, 11.281], [3.973, 8.956, 5.912], [6.4, 5.452, 12.186], [6.451, 1.424, 6.831], [8.212, 3.498, 12.118], [3.412, 4.252, 12.637], [10.213, 9.863, 7.39], [6.891, 6.734, 13.153], [1.259, 3.837, 10.978], [1.187, 9.284, 5.312], [5.55, 6.078, 9.401], [4.074, 2.731, 12.376], [9.506, 5.06, 7.644], [9.468, 6.031, 10.089], [2.278, 4.96, 11.666], [5.422, 9.258, 8.23], [1.712, 4.614, 7.369], [3.032, 2.526, 6.637], [6.487, 8.022, 6.181], [5.645, 2.652, 6.119], [4.046, 6.621, 9.626], [9.346, 2.083, 6.093], [3.34, 6.514, 8.21], [2.411, 8.58, 6.184], [6.914, 4.845, 7.378], [5.262, 4.688, 16.228], [8.411, 7.38, 7.916], [0.507, 9.47, 9.851], [7.09, 7.996, 12.123], [1.796, 2.363, 10.424], [0.404, 7.352, 8.313], [8.251, 6.157, 5.594], [1.647, 2.975, 7.392], [6.047, 0.08, 6.028], [3.86, 9.445, 11.103], [5.942, 1.275, 8.364], [6.754, 3.996, 11.589], [10.173, 9.781, 5.769], [5.637, 10.467, 9.273], [8.738, 3.546, 5.609], [4.212, 0.105, 10.024], [0.667, 8.96, 8.334], [5.666, 2.889, 12.113], [0.035, 9.696, 12.556], [3.693, 1.965, 13.708], [-0.048, 3.808, 14.64], [1.455, 4.077, 22.087], [8.452, 4.07, 22.093], [-0.297, -0.065, 21.795], [-0.291, 6.66, 23.188], [6.683, 7.628, 19.555], [4.942, 9.058, 19.895], [6.706, 5.186, 21.808], [8.422, -0.171, 18.448], [6.706, -0.064, 21.802], [4.958, 5.516, 23.619], [-0.312, 2.657, 21.604], [3.205, 1.407, 23.188], [8.492, 6.575, 19.81], [1.453, 0.267, 23.605], [3.497, 6.479, 17.717], [4.952, 2.704, 23.573], [1.47, 9.046, 19.962], [1.464, 7.96, 23.551], [3.222, 7.909, 21.6], [-0.3, 1.408, 23.187], [6.684, 6.174, 18.142], [3.213, 6.662, 23.188], [10.035, 6.297, 17.843], [8.459, 7.957, 23.565], [1.21, 0.222, 16.257], [1.459, 5.52, 23.611], [1.447, 2.707, 23.554], [4.959, 9.322, 22.084], [-0.293, 7.7, 19.484], [8.455, 0.262, 23.613], [3.208, -0.064, 21.793], [4.963, 7.958, 23.563], [6.683, 2.334, 19.53], [5.069, -0.21, 18.225], [4.958, 4.071, 22.096], [1.304, 5.696, 12.708], [3.222, 2.419, 19.458], [3.159, 3.914, 18.111], [4.897, 5.114, 18.278], [4.95, 0.262, 23.611], [6.816, 8.975, 18.082], [1.49, 6.574, 19.482], [6.702, 1.408, 23.195], [6.754, 0.961, 17.997], [8.454, 9.321, 22.086], [4.953, 1.288, 19.73], [8.462, 5.514, 23.617], [3.213, 2.658, 21.607], [-0.311, 9.172, 18.108], [3.21, 5.184, 21.803], [1.499, -0.238, 18.231], [1.423, 1.312, 19.522], [5.026, 3.792, 19.904], [6.786, 3.603, 17.904], [8.446, 2.705, 23.571], [6.701, 2.655, 21.61], [1.457, 9.326, 22.08], [8.474, 9.054, 20.011], [-0.295, 5.183, 21.802], [3.239, 7.694, 19.468], [3.352, 1.045, 17.847], [-0.296, 2.492, 19.491], [8.496, 3.808, 19.896], [3.112, 9.031, 17.951], [1.52, 5.632, 16.112], [1.495, 5.134, 18.079], [4.895, 6.532, 19.818], [-0.297, 7.907, 21.602], [6.711, 6.662, 23.195], [8.415, 5.149, 18.371], [6.712, 7.906, 21.605], [3.342, 0.67, 15.489], [9.876, 1.237, 17.815], [9.799, 0.946, 14.722], [10.115, 8.113, 15.178], [0.112, 2.197, 16.083], [8.049, 4.932, 16.282], [9.672, 5.219, 12.013], [4.192, 7.889, 15.65], [0.53, 9.602, 14.551], [6.708, 10.078, 10.428], [5.804, 7.076, 14.291], [2.584, 9.137, 14.712], [-0.145, 3.744, 17.785], [6.966, 2.732, 15.259], [8.082, 1.82, 13.652], [8.462, 1.265, 19.871], [2.018, 2.571, 15.889], [9.818, 6.004, 15.478], [2.174, 4.251, 14.634], [1.357, 3.822, 19.933], [4.936, 9.838, 16.224]]}, "run_times": ["melt and quench of 2 cells with the learned potential PET-MAD, 64 runs (165 atoms): 2,067 to 12,737 s each on 4 vCPUs (AMD EPYC, Intel Xeon).", "r²SCAN relaxation in VASP, 128 runs (165 atoms): 1,001 to 4,158 s each on 16 vCPUs (AMD EPYC, Intel Xeon).", "HSE06 single point in VASP, 4 runs (165 atoms): 1,374 to 1,859 s each on 16 vCPUs (AMD EPYC, Intel Xeon)."]}